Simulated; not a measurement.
{"step": "SiCl2F* → SiCl2* + F*", "face": "C49-TiSi₂(021)", "about": "Part of a network of reactions for the thermal atomic layer deposition of TiSi2 on itself. The slab was cut from the crystal at rev-vdW-DF2's lattice (a = 3.537, b = 13.585, c = 3.572 Å), and is 8.6 Å thick, with its lowest 56% of atoms held and Si outermost. In rev-vdW-DF2 it had the lowest surface energy, by only 0.1%, of 34 endings of 9 low-index faces that aren't polar, each in its smallest cell, at chemical potentials midway between those of the film's equilibria with its two neighbouring solids. In rev-vdW-DF2's tests of this slab with Cl, CO and an adatom, a finer k-mesh than the energies' moved an energy of adsorption by up to 0.010 eV (0.7%), a wider cell (where the site was the same) by 0.01 eV (0.8%), and more held layers by 0.04 eV (3.3%), where the percentages are of those energies' mean size. By rev-vdW-DF2's static energies this ending would take up more Si even at the film's Si-poor limit, so a lone fragment here binds to a face that would probably be partly covered. The solid TiSi2 of a cycle's reactions is the usual form, against which this one's static energy is -0.015 eV an atom in rev-vdW-DF2. The film is taken to be this form of the crystal, though it may grow in another, or be amorphous.", "method": "Plane-wave PAW DFT in our DFT code. rev-vdW-DF2 made the structures and vibrations, from starts that learned potentials proposed, and r²SCAN+rVV10, optB88-vdW and RPBE are single points on those structures. optB88-vdW is close kin to rev-vdW-DF2, so their agreement shows little, and RPBE has no dispersion, so it binds large fragments too weakly. A star marks what is adsorbed. Each fragment is alone in its cell on a clean face, where a film that grows is crowded and rough. Energies are electronic, with no zero-point energy unless they say so. The slab is Ti30Si60, with its lowest 50 atoms held, in a cell of 1.36 nm² by 25 Å, with a dipole correction. Its k-mesh is 2×2 shifted for structures and 3×3 for energies, which are extrapolated from a Gaussian smearing of 0.2 eV. Each energy had a search for lower electronic states. rev-vdW-DF2's also tested for a magnet, and the other methods have spin only where it found one. Wavenumbers are with the slab held still, so by the reduced mass the stretch of a bond to one of its atoms is too low, by up to about half where that atom is much the lighter. Reactants and products are each at their lowest found, and apart, from runs that aren't among those timed here. Atoms count as bonded within 1.22 times the sum of their covalent radii plus 0.1 Å, and hollows of different stacking aren't told apart.", "search": "The learned potential PET-MAD began 18 scans and 40 guesses with the bonds half made, and refined the lowest, which it also tried at 24 other places. Another learned potential climbed from 32 copies of the lowest tops. DFT tried 4 of the lowest paths, and a lower one may exist. Moves between sites and conformers are taken to be faster than the step. One calculator jumped between all these structures, which is the likely cause of any warning on its trajectory's energy.", "known_errors": ["Against 15 barriers of small molecules on Ru, Rh, Ir and NiAl, derived from measurements (three are those of functionals that match molecular beams, one of them RPBE), the mean absolute error was 0.41 eV (46% of the mean size) in rev-vdW-DF2, 0.50 (55%) in r²SCAN+rVV10, 0.35 (39%) in optB88-vdW and 0.16 (18%) in RPBE. On average rev-vdW-DF2 put the 7 from the gas 0.56 eV (77%) too low, the 5 splittings on the surface 0.29 eV (31%) too low and the 3 recombinations 0.28 eV (22%) too high. In rev-vdW-DF2, 29 differences between them of over 0.2 eV (0.87 on average) were 58% off, and 86% had the right sign. So rev-vdW-DF2 missed our pass mark (0.2 eV and 25%, with differences under 50% off and 85% right in sign). RPBE met it. Trends between faces are barely tested. No measured case had a halogen, a precursor or a large ligand, or was on Mo or a silicide.", "A random 162 steps were searched again on PET-MAD alone, about three times as hard and from another seed. In rev-vdW-DF2 its top was over 0.1 eV lower (about 14% of a typical barrier) in 24, and that much higher in 11. Only 10 of the lower ones were converged saddles that lead to the products, and those were at most 0.5 eV lower.", "As a test of the program alone, VASP made r²SCAN+rVV10 single points on the same structures for 1099 steps of smaller fragments without spin. Its barriers differed from our DFT code's by a mean 0.004 eV (0.6% of their mean size), and by at most 0.03."], "outcome": "The top is a saddle that was converged on DFT's forces, with a negative curvature along its mode. DFT relaxations from its two sides gave the structures before and after it. Those could stop at 0.05 eV/Å, so either may be a shelf and no true minimum.", "top_above_the_reactants_eV": {"rev-vdW-DF2": 0.74, "r²SCAN+rVV10": 0.97, "optB88-vdW": 0.84, "RPBE": 0.84, "range": "0.23 eV, 27% of their mean size (0.23 eV without RPBE)"}, "reaction_energy_eV": {"rev-vdW-DF2": -0.04, "r²SCAN+rVV10": -0.06, "optB88-vdW": 0.04, "RPBE": 0.06, "range": "0.12 eV, of values near zero (0.10 eV without RPBE)", "signs": "differ"}, "rates": {"about": "By transition-state theory, at kT/h over the highest in free energy of the top and the two sides, with no tunnelling, diffusion or count of equivalent paths. Where two fragments meet, a constant is per site, and is to be multiplied by both coverages. The adsorbate's atoms vibrate harmonically on a rigid slab, with imaginary modes and those under 50 cm⁻¹ raised to that, which understates the entropy of what is loosely bound.", "°C": [200, 300, 400], "forward": {"rev-vdW-DF2_zero_point_change_to_the_top_eV": -0.05, "rev-vdW-DF2_prefactor_over_the_top_at_300_°C_per_s": "3.9e+12", "log10_rate_constant_per_s": {"rev-vdW-DF2": [5.1, 6.5, 7.4], "r²SCAN+rVV10": [2.7, 4.4, 5.7], "optB88-vdW": [4.0, 5.6, 6.7], "RPBE": [4.0, 5.6, 6.7], "range": [2.4, 2.1, 1.7], "range_without_RPBE": [2.4, 2.1, 1.7]}}, "backward": {"rev-vdW-DF2_zero_point_change_to_the_top_eV": -0.02, "rev-vdW-DF2_prefactor_over_the_top_at_300_°C_per_s": "5.8e+12", "log10_rate_constant_per_s": {"rev-vdW-DF2": [4.7, 6.1, 7.1], "r²SCAN+rVV10": [2.0, 3.9, 5.3], "optB88-vdW": [4.4, 5.9, 7.0], "RPBE": [4.6, 6.1, 7.1], "range": [2.7, 2.2, 1.8], "range_without_RPBE": [2.7, 2.2, 1.8]}}}, "in_rev-vdW-DF2": {"apart": {"SiCl2F*": "Si to 1 Si", "SiCl2*": "Si to 2 Si", "F*": "F to 1 Si and 1 Ti"}, "along_the_path": {"before": {"eV_against_the_top_on_the_structures_mesh": -0.28, "parting_F1–Si2_Å": 1.63, "bonded": "Si to 1 Si and 1 Ti; Cl to 1 Si"}, "top": {"eV_against_the_top_on_the_structures_mesh": 0.0, "parting_F1–Si2_Å": 2.09, "bonded": "F to 1 Si; Si to 2 Si and 1 Ti"}, "after": {"eV_against_the_top_on_the_structures_mesh": -0.28, "parting_F1–Si2_Å": 3.16, "bonded": "F to 1 Si; Si to 2 Si and 1 Ti"}}, "at_the_top": {"bonds_to_the_slab_Å": {"F1–Si(s)": [1.79], "Si2–Ti(s)": [2.56], "Si2–Si(s)": [2.76, 2.9]}, "own_bonds_Å": {"F1–Si2": 2.09, "Si2–Cl3": 2.1, "Si2–Cl4": 2.12}, "bader_charge_e": -0.87, "bader_charges_e": {"F1": -0.89, "Si2": 1.42, "Cl3": -0.71, "Cl4": -0.7}, "work_function_eV": {"clean": 4.95, "with_it": 5.19}, "d_band_centre_of_the_bonded_atoms_when_clean_eV": 1.01, "largest_move_of_a_slab_atom_Å": 0.14, "wavenumbers_cm-1": "181i 52 62 67 107 124 174 179 229 416 457 480", "structure_Å": "F1 0.00 0.00 1.75; Si2 -0.26 2.02 1.31; Cl3 1.31 2.55 2.59; Cl4 -1.87 2.24 2.67; Si(s) -0.19 -0.69 0.11; Ti(s) -0.44 1.68 -1.22; Si(s) -0.54 4.30 -0.23; Si(s) -2.81 1.59 -0.01"}}, "run_times": ["a search for a fragment's poses with the learned potential PET-MAD (94 atoms): 467 s on 16 vCPUs (AMD EPYC).", "a search for a step's saddles with the learned potential PET-MAD (94 atoms): 1,938 s on 16 vCPUs (AMD EPYC).", "rev-vdW-DF2 search for a saddle and its ends in our DFT code, with the learned potential PET-MAD choosing the steps, 2 runs (94 atoms): 399 to 1,219 s each on 16 vCPUs (Intel Xeon).", "rev-vdW-DF2 relaxation of a slab in our DFT code (90 atoms): 52 s on 16 vCPUs (Intel Xeon).", "rev-vdW-DF2 single point on a slab in our DFT code, with a search for lower electronic states, 3 runs (90 to 94 atoms): 31 to 391 s each on 16 vCPUs (AMD EPYC, Intel Xeon).", "r²SCAN+rVV10 single point on a slab in our DFT code, with a search for lower electronic states, 2 runs (90 to 94 atoms): 119 to 270 s each on 16 vCPUs (AMD EPYC, Intel Xeon).", "optB88-vdW single point on a slab in our DFT code, with a search for lower electronic states, 2 runs (90 to 94 atoms): 33 to 67 s each on 16 vCPUs (AMD EPYC, Intel Xeon).", "RPBE single point on a slab in our DFT code, with a search for lower electronic states, 2 runs (90 to 94 atoms): 44 to 84 s each on 16 vCPUs (AMD EPYC, Intel Xeon).", "searches for saddles and their ends with a learned potential, and not DFT (94 atoms): 12 s on one shared H100.", "rev-vdW-DF2 force constants of an adsorbate by finite differences in our DFT code (94 atoms): 796 s on 16 vCPUs (Intel Xeon)."]}